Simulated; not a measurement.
{"formula": "GaGeSe3", "space_group": "P-31m", "property": "effective masses", "method": {"name": "r²SCAN+rVV10 without spin–orbit coupling or phonons, as the bare bands' conductivity masses, averaged over each edge's carriers at 300 K", "program": "The DFT code and BoltzTraP2 26.3.1", "known_error": "In our tests against HSE06 with spin–orbit coupling, r²SCAN's mean masses were 8% off for the electrons of 12 semiconductors and 13% off for the holes of nine, which were mostly too light."}, "notes": ["A carrier's mass is the harmonic mean over directions.", "The distance to the next band is the least at one k-point, among the states within 0.1 eV of the edge.", "Coordinates of k are in the reciprocal axes of the conventional cell."], "caution": "The crystal's structure or ground state is in some doubt; see the notes after the results.", "structure": {"cell": {"a": 6.398, "c": 6.702}, "sites": [["Ga", "2c", "1/3", "2/3", 0], ["Ge", "2e", 0, 0, 0.1751], ["Se", "6k", 0.3606, 0, 0.2487]], "relaxed_in": "r²SCAN+rVV10", "starting_structure": "a calculated one from the Alexandria database"}, "values": {"electron_mass_mₑ": 0.13, "electron_masses_by_direction_mₑ": {"in the ab plane": 0.1, "along c": 0.21}, "electron_density_of_states_mass_mₑ": 0.13, "effective_density_of_conduction_states_at_300_K_per_cm3": 1.1e+18, "conduction_bottom_at": "Γ", "distance_to_the_next_conduction_band_eV": 0.3, "hole_mass_mₑ": 1.0, "hole_masses_by_direction_mₑ": {"in the ab plane": 1.5, "along c": 0.59}, "hole_density_of_states_mass_mₑ": 5.1, "effective_density_of_valence_states_at_300_K_per_cm3": 2.9e+20, "valence_top_at": "near k = (0.28, 0.19, 0.11)", "distance_to_the_next_valence_band_eV": 0.16}, "ground_state": {"method": "r²SCAN+rVV10", "program": "dft", "energy_above_hull_meV_per_atom": 69, "magnetic_order": "none"}, "notes_on_the_results": {"notes": ["The remaining notes are on the crystal's structure and ground state.", "At its size, the gap in r²SCAN+rVV10 is typically 20 to 40% too narrow, by our tests, and can be under half the real one."]}, "run_times": {"this_property": ["r²SCAN+rVV10 single point with band energies, 2 runs (10 atoms, 5×5×5 k-mesh): 10 s (bands at 1 k-point) and 15 s (bands at 40 k-points) on 4 vCPUs (AMD EPYC).", "r²SCAN+rVV10 single point with band energies, 5 runs (10 atoms, 5×5×5 k-mesh): from 10 s (bands at 233 k-points) to 22 s (bands at 320 k-points) on 16 vCPUs (AMD EPYC), summing to 71 s.", "BoltzTraP2, band interpolation and Boltzmann transport (10 atoms, 6 bands, 554 irreducible k-points): 26 s on 4 vCPUs (AMD EPYC).", "Together these used 22 vCPU-minutes."]}}